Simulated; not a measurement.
{"formula": "WRh5Ga4", "space_group": "P4/mmm", "property": "plasma frequency and Fermi velocity", "method": {"name": "r²SCAN", "program": "The DFT code and BoltzTraP2 26.3.1", "known_error": "In our tests on 28 metals, its plasma frequencies missed the measured ones by 13% in the median and were mostly too high, most of all in the magnets Fe and FeSn, at 1.7 and 2.6 times the measured."}, "notes": ["BoltzTraP2 interpolated the bands from 972 irreducible k-points. The sums over the Fermi surface are at 300 K, without spin–orbit coupling. The plasma frequency is Drude's, unscreened. All electrons are taken to have one mean free path λ, which isn't calculated. Correlations that make electrons heavier are left out."], "structure": {"cell": {"a": 2.882, "c": 16.528}, "sites": [["W", "1a", 0, 0, 0], ["Rh", "1d", 0.5, 0.5, 0.5], ["Rh", "2h", 0.5, 0.5, 0.1116], ["Rh", "2h", 0.5, 0.5, 0.3057], ["Ga", "2g", 0, 0, 0.2091], ["Ga", "2g", 0, 0, 0.4031]], "relaxed_in": "r²SCAN", "starting_structure": "a calculated one from the Alexandria database"}, "values": {"plasma_frequency_eV": 4.65, "rms_fermi_velocity_1e5_m_per_s": 5.46, "resistivity_times_mean_free_path_1e-16_ohm_m2": 14.7, "lowest_plasma_frequency_eV": 4.31, "highest_plasma_frequency_eV": 4.81, "resistivity_times_mean_free_path_along_best_axis_1e-16_ohm_m2": 14.0, "resistivity_times_mean_free_path_along_worst_axis_1e-16_ohm_m2": 16.5}, "ground_state": {"method": "r²SCAN", "program": "dft", "energy_above_hull_meV_per_atom": 29, "magnetic_order": "none"}, "notes_on_the_results": {"notes": ["The plasma frequency is 4.81 eV in the ab plane and 4.31 along c, with a root mean square of 4.65. On their own k-mesh, these sums have 0.38 states per eV and atom at the Fermi level.", "The resistivity times λ is 14.0 × 10⁻¹⁶ Ω m² in the ab plane and 16.5 along c, with a harmonic mean of 14.7."]}, "run_times": {"this_property": ["r²SCAN single point with band energies (10 atoms, 392 k-points, bands at 70 k-points): 17 s on 4 vCPUs (AMD EPYC).", "r²SCAN single point with band energies, 6 runs (10 atoms, 392 k-points): from 10 s (bands at 162 k-points) to 28 s (bands at 972 k-points) on 16 vCPUs (AMD EPYC), summing to 1.7 min.", "BoltzTraP2, band interpolation and Boltzmann transport, 4 runs (10 atoms, 12 bands): from 16 s (162 irreducible k-points) to 30 s (972 irreducible k-points) on 4 vCPUs (AMD EPYC), summing to 84 s.", "Together these used 34 vCPU-minutes."]}}